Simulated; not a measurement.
{"material": "amorphous SiO₂/largely crystalline HfO₂ with an oxide layer of 75% Cs and 25% Ga", "family": "dipole layers between amorphous silica and largely crystalline hafnia", "design": {"dopant": "Ga", "codopant": "Cs", "share": 75}, "added_cations_1e14_per_cm2": {"Cs": 5.44, "Ga": 1.81}, "method": "Learned potentials made this structure. NEP89 quenched the two films, and PET-MAD relaxed them, and then, with every mass set to 25 u, melted the middle of the stack at 5000 K, held it at 3200 K for 4.5 ps, cooled it to 1400 K in 9 ps and then to 100 K, and relaxed it. r²SCAN at 500 eV (PAW, Γ point, dipole correction) then relaxed it for up to 12 steps, towards 0.12 eV/Å. Atoms tagged 0 stayed where the potentials put them, and those tagged 2 moved as one body. The undoped stacks' and crystalline oxides' values were calculated beforehand in the DFT code, with the same PAW files. A threshold shift is the vacuum step of a blank, which is the same stack with a layer of HfO₂, less this stack's.", "check_against_measurements": "This method missed its check: for six elements, differences between mean shifts were 0.32 V off, where 0.25 was allowed and predicting no change gives 0.44. That supports a large change's direction, and not its size. The other quantities are unchecked. No measured shift was compared for Cs. No measured shift was compared for Ga.", "limits": "There is no silicon channel, gate metal or fixed charge, and the layer was put at the interface by hand. The potentials have no explicit long-range electrostatics. PET-MAD's energies favour large dipoles more than r²SCAN's do, so it probably exaggerates differences between layers. The slab's free faces can set its gap. The melt's height is fixed by an assumed volume for each oxide, which the added thickness mostly repeats.", "note": "This is one small glass. Its step scatters from glass to glass by 0.6 to 1.2 V, depending on the layer, so only the mean of many is a prediction. A state's shares are as the DFT code divides it among the atoms, and another division would give other shares.", "zero_of_the_shifts": "The blank only adds HfO₂ to HfO₂, which should shift nothing, yet its vacuum step lies 0.26 ± 0.05 V from that of the stack with no layer, for an unknown cause. So the zero of these shifts is unsure by about that much, and those from the blank were mostly more negative than the measured ones.", "threshold_shift_of_all_cells_V": {"mean": -1.679, "standard_error": 0.126, "cells": 123, "mean_from_the_stack_with_no_layer": -1.419}, "r2SCAN": {"vacuum_step_hafnia_less_silica_eV": 0.185, "slab_gap_eV": 3.048, "highest_filled_state_shares": {"Si": 0.0, "O": 0.93, "Hf": 0.03, "Ga": 0.0, "Cs": 0.05}, "lowest_empty_state_shares": {"Si": 0.27, "O": 0.67, "Hf": 0.0, "Ga": 0.0, "Cs": 0.05}, "threshold_shift_V": -1.713, "largest_force_left_eV_per_angstrom": 0.117, "dopants": {"Cs": {"effective_coordination_number": 4.14, "oxygen_bond_angstrom": 2.995, "share_of_its_oxygens_on_Si": 0.32, "share_of_its_oxygens_on_Hf": 0.63}, "Ga": {"effective_coordination_number": 3.89, "oxygen_bond_angstrom": 1.846, "share_of_its_oxygens_on_Si": 0.14, "share_of_its_oxygens_on_Hf": 0.71}}, "Si_O_Si_bridges": 47, "oxygens_on_one_Si": 2, "O_O_bonds": 0}, "structure_from_the_learned_potentials": {"cell_angstrom": [10.5, 10.5, 30.0], "elements": "Si O O O O O O O O O Si O Si O O Si Si Si O O O O Si O O O O O Si O O Si O O O Si Si O O O O O O O O Si O Si O O Si Si Si O Si Si Si Si O O Si O O Si O O O Si O O Si O O O Hf Hf Hf O O Hf Hf O O O O Hf O O O Hf O O Hf O O O Hf O O Hf Hf Hf O Hf O O O O Hf O Hf O O O Hf Hf O O O O Hf O Hf O Hf O O O O Hf O O O O O O O Hf O O O O Hf Hf Ga Cs Cs O Cs O Cs O O Cs O Cs Ga O", "tags": "10111111100010110000100100100100111111000100100010111111100011001100011121121111111122221112121212122121122122222111212221212212122211211121122211111111111111", "positions_angstrom": [[6.822, 4.288, 11.506], [1.604, 3.578, 8.58], [9.021, 1.712, 9.445], [10.216, 3.664, 10.583], [7.768, 5.516, 11.932], [8.165, 9.807, 9.916], [7.068, 0.146, 12.365], [5.984, 4.619, 10.141], [5.618, 9.4, 10.487], [5.848, 6.997, 8.943], [1.526, 3.075, 7.047], [8.261, 9.441, 5.316], [9.204, 2.422, 10.853], [1.726, 1.472, 6.982], [9.866, 6.898, 11.922], [0.601, 7.875, 11.618], [8.939, 3.014, 5.962], [4.393, 4.19, 6.989], [9.164, 0.213, 7.439], [5.529, 4.785, 5.931], [4.02, 0.986, 10.458], [5.599, 0.946, 6.145], [9.341, 0.075, 5.822], [0.288, 9.328, 12.287], [7.541, 5.536, 7.501], [2.897, 3.779, 6.384], [3.949, 2.348, 12.772], [0.413, 10.182, 5.56], [8.28, 0.438, 8.76], [1.991, 7.231, 12.204], [4.138, 5.215, 8.222], [7.196, 8.347, 5.948], [1.657, 5.32, 10.556], [7.483, 8.104, 11.755], [0.869, 0.156, 10.061], [0.612, 0.291, 11.666], [1.533, 9.32, 9.39], [5.794, 4.13, 12.719], [1.435, 9.415, 7.8], [3.192, 10.084, 5.912], [8.231, 4.339, 5.259], [9.962, 1.414, 11.924], [5.116, 2.912, 7.685], [6.744, 0.899, 8.475], [8.413, 6.734, 9.675], [7.1, 5.345, 5.941], [7.702, 2.66, 6.986], [7.386, 6.855, 8.444], [3.037, 9.145, 9.975], [7.171, 6.848, 5.261], [1.251, 3.832, 10.111], [4.984, 5.752, 9.497], [3.102, 1.7, 11.575], [7.802, 2.999, 11.417], [4.374, 10.054, 9.743], [8.366, 6.859, 11.29], [7.102, 9.618, 11.202], [1.708, 10.411, 6.543], [7.702, 8.119, 7.478], [9.097, 1.572, 5.171], [4.316, 3.851, 13.293], [3.218, 4.939, 12.723], [4.488, 10.1, 8.141], [6.295, 1.896, 7.283], [0.726, 8.062, 10.007], [2.052, 0.69, 12.318], [5.653, 8.899, 5.966], [4.717, 10.113, 6.532], [10.487, 3.394, 6.473], [2.198, 2.84, 10.931], [2.756, 5.944, 11.549], [4.053, 6.34, 10.68], [4.676, 5.968, 24.829], [10.155, 9.701, 17.292], [5.107, 5.756, 19.111], [6.115, 9.472, 23.302], [10.21, 5.711, 19.496], [2.097, 8.686, 18.537], [2.569, 9.74, 15.662], [7.555, 0.5, 20.612], [2.154, 7.864, 20.42], [9.51, 2.685, 17.596], [6.614, 2.468, 21.097], [6.166, 5.875, 21.154], [2.234, 5.97, 24.778], [0.864, 2.471, 23.297], [9.927, 9.47, 24.829], [5.0, 0.721, 23.011], [8.627, 6.171, 20.661], [5.412, 2.405, 19.102], [1.45, 2.525, 21.101], [10.249, 7.721, 23.014], [1.299, 8.722, 16.656], [5.001, 7.72, 23.016], [6.258, 7.388, 18.994], [10.25, 4.221, 23.013], [0.055, 2.44, 19.266], [2.234, 2.471, 24.77], [4.297, 3.975, 19.957], [8.78, 4.219, 24.406], [6.118, 2.47, 23.307], [7.587, 4.338, 20.787], [9.927, 5.97, 24.829], [7.274, 7.732, 20.635], [3.46, 9.292, 20.782], [5.0, 4.219, 23.015], [2.276, 0.718, 22.815], [1.226, 4.227, 19.064], [0.865, 5.971, 23.303], [2.234, 9.474, 24.776], [3.528, 4.218, 24.403], [7.485, 2.473, 24.785], [7.528, 4.216, 22.822], [6.794, 4.182, 18.892], [2.45, 4.355, 20.662], [10.349, 9.672, 19.265], [7.528, 0.726, 22.822], [3.34, 6.303, 19.897], [7.527, 7.72, 22.821], [4.675, 9.47, 24.826], [3.528, 0.719, 24.401], [9.394, 3.792, 20.259], [6.114, 5.969, 23.305], [4.894, 5.538, 17.214], [3.529, 7.719, 24.404], [7.485, 9.474, 24.776], [6.344, 9.468, 21.24], [2.278, 4.222, 22.817], [0.913, 9.536, 21.131], [8.779, 7.72, 24.405], [9.928, 2.469, 24.826], [10.249, 0.72, 23.011], [0.162, 7.614, 19.462], [1.146, 5.902, 21.179], [4.676, 2.468, 24.829], [3.943, 1.312, 19.719], [1.259, 0.796, 19.044], [2.487, 0.511, 20.701], [7.485, 5.971, 24.778], [9.213, 5.512, 17.816], [7.259, 4.059, 15.942], [2.277, 7.72, 22.82], [0.865, 9.47, 23.301], [8.78, 0.72, 24.406], [8.238, 4.015, 17.468], [4.764, 9.554, 17.787], [2.296, 1.992, 16.25], [8.467, 9.159, 19.872], [4.176, 9.146, 13.465], [6.738, 0.923, 18.918], [10.48, 5.023, 14.441], [0.598, 7.243, 15.712], [4.277, 3.905, 14.859], [8.047, 1.298, 14.829], [9.434, 0.968, 20.114], [8.097, 7.63, 16.404], [5.445, 4.077, 16.27], [5.021, 2.549, 17.203]]}, "structure_after_r2SCAN": {"cell_angstrom": [10.5, 10.5, 30.0], "elements": "Si O O O O O O O O O Si O Si O O Si Si Si O O O O Si O O O O O Si O O Si O O O Si Si O O O O O O O O Si O Si O O Si Si Si O Si Si Si Si O O Si O O Si O O O Si O O Si O O O Hf Hf Hf O O Hf Hf O O O O Hf O O O Hf O O Hf O O O Hf O O Hf Hf Hf O Hf O O O O Hf O Hf O O O Hf Hf O O O O Hf O Hf O Hf O O O O Hf O O O O O O O Hf O O O O Hf Hf Ga Cs Cs O Cs O Cs O O Cs O Cs Ga O", "tags": "10111111100010110000100100100100111111000100100010111111100011001100011121121111111122221112121212122121122122222111212221212212122211211121122211111111111111", "positions_angstrom": [[6.814, 4.279, 11.491], [1.604, 3.578, 8.58], [9.024, 1.709, 9.435], [10.22, 3.652, 10.574], [7.729, 5.526, 11.923], [8.167, 9.79, 9.89], [7.124, 0.156, 12.348], [5.986, 4.608, 10.115], [5.626, 9.406, 10.488], [5.848, 6.997, 8.943], [1.526, 3.075, 7.047], [8.261, 9.441, 5.316], [9.205, 2.414, 10.85], [1.726, 1.472, 6.982], [9.861, 6.877, 11.911], [0.6, 7.849, 11.616], [8.939, 3.014, 5.962], [4.393, 4.19, 6.989], [9.164, 0.213, 7.439], [5.529, 4.785, 5.931], [4.016, 0.979, 10.46], [5.599, 0.946, 6.145], [9.341, 0.075, 5.822], [0.276, 9.307, 12.269], [7.541, 5.536, 7.501], [2.897, 3.779, 6.384], [3.933, 2.33, 12.788], [0.413, 10.182, 5.56], [8.28, 0.438, 8.76], [1.995, 7.215, 12.194], [4.138, 5.215, 8.222], [7.196, 8.347, 5.948], [1.669, 5.306, 10.538], [7.487, 8.105, 11.735], [0.864, 0.14, 10.052], [0.608, 0.272, 11.659], [1.534, 9.304, 9.393], [5.778, 4.109, 12.687], [1.435, 9.415, 7.8], [3.192, 10.084, 5.912], [8.231, 4.339, 5.259], [9.965, 1.4, 11.91], [5.116, 2.912, 7.685], [6.744, 0.899, 8.475], [8.417, 6.726, 9.667], [7.1, 5.345, 5.941], [7.702, 2.66, 6.986], [7.386, 6.855, 8.444], [3.041, 9.134, 9.968], [7.171, 6.848, 5.261], [1.254, 3.817, 10.117], [4.986, 5.749, 9.499], [3.097, 1.681, 11.587], [7.802, 3.005, 11.38], [4.375, 10.048, 9.75], [8.363, 6.85, 11.286], [7.116, 9.621, 11.192], [1.708, 10.411, 6.543], [7.702, 8.119, 7.478], [9.097, 1.572, 5.171], [4.318, 3.832, 13.3], [3.217, 4.906, 12.705], [4.488, 10.1, 8.141], [6.295, 1.896, 7.283], [0.73, 8.041, 10.001], [2.049, 0.662, 12.311], [5.653, 8.899, 5.966], [4.717, 10.113, 6.532], [10.487, 3.394, 6.473], [2.2, 2.818, 10.925], [2.756, 5.924, 11.547], [4.055, 6.334, 10.681], [4.744, 5.859, 24.804], [10.205, 9.58, 17.264], [5.156, 5.663, 19.115], [6.183, 9.362, 23.278], [10.265, 5.608, 19.48], [2.138, 8.545, 18.488], [2.619, 9.7, 15.628], [7.6, 0.39, 20.589], [2.201, 7.757, 20.4], [9.539, 2.593, 17.583], [6.665, 2.357, 21.055], [6.221, 5.767, 21.125], [2.302, 5.861, 24.753], [0.932, 2.362, 23.273], [9.995, 9.361, 24.804], [5.068, 0.612, 22.987], [8.675, 6.062, 20.622], [5.47, 2.299, 19.086], [1.492, 2.42, 21.072], [10.317, 7.612, 22.99], [1.368, 8.64, 16.615], [5.069, 7.61, 22.991], [6.313, 7.289, 18.973], [10.318, 4.112, 22.988], [0.098, 2.333, 19.255], [2.302, 2.362, 24.746], [4.354, 3.868, 19.938], [8.848, 4.11, 24.382], [6.186, 2.361, 23.283], [7.64, 4.238, 20.772], [9.995, 5.861, 24.804], [7.331, 7.632, 20.613], [3.504, 9.195, 20.722], [5.068, 4.11, 22.99], [2.344, 0.609, 22.791], [1.284, 4.114, 19.032], [0.934, 5.862, 23.278], [2.302, 9.365, 24.751], [3.596, 4.109, 24.379], [7.553, 2.364, 24.76], [7.596, 4.107, 22.797], [6.854, 4.09, 18.866], [2.503, 4.252, 20.636], [10.391, 9.565, 19.245], [7.596, 0.616, 22.798], [3.392, 6.192, 19.891], [7.595, 7.611, 22.796], [4.743, 9.36, 24.802], [3.596, 0.609, 24.376], [9.446, 3.696, 20.238], [6.182, 5.86, 23.28], [4.925, 5.475, 17.207], [3.597, 7.61, 24.38], [7.553, 9.364, 24.751], [6.397, 9.359, 21.212], [2.346, 4.113, 22.792], [0.973, 9.442, 21.093], [8.848, 7.61, 24.38], [9.996, 2.36, 24.802], [10.317, 0.61, 22.986], [0.201, 7.51, 19.459], [1.198, 5.792, 21.15], [4.744, 2.358, 24.805], [3.967, 1.213, 19.628], [1.303, 0.692, 19.014], [2.539, 0.417, 20.671], [7.553, 5.862, 24.753], [9.286, 5.424, 17.778], [7.309, 4.0, 15.922], [2.346, 7.611, 22.796], [0.933, 9.361, 23.276], [8.849, 0.611, 24.381], [8.28, 3.938, 17.461], [4.809, 9.441, 17.791], [2.382, 1.914, 16.312], [8.513, 9.06, 19.848], [4.199, 9.004, 13.526], [6.781, 0.803, 18.888], [10.545, 4.867, 14.72], [0.703, 7.168, 15.635], [4.3, 3.916, 14.863], [7.986, 1.147, 15.059], [9.478, 0.864, 20.091], [8.162, 7.565, 16.381], [5.497, 4.025, 16.27], [5.114, 2.469, 17.169]]}, "run_times": ["melt and quench of 2 cells with the learned potential PET-MAD, 64 runs (158 atoms): 3,193 to 6,081 s each on 4 vCPUs (AMD EPYC).", "r²SCAN relaxation, 125 runs (158 atoms): 126 to 1,366 s each on 16 vCPUs (AMD EPYC, Intel Xeon).", "HSE06 single point, 4 runs (158 atoms): 643 to 978 s each on 16 vCPUs (AMD EPYC, Intel Xeon)."]}